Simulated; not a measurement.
{"guest": "B", "face": "RuAl(100)", "about": "B in place of Al, from the face inwards. That bears on whether it gathers at the face of a growing film of RuAl, or is buried in it. The face was cut from the crystal with a = 2.99 Å, with Al outermost.", "method": "Plane-wave PAW DFT in VASP 6.6.1, with its usual datasets at 450 eV. rev-vdW-DF2 made the structures, from the proposals of the learned potential PET-MAD. RPBE, BEEF-vdW and r²SCAN+rVV10 are single points on those, with all lengths scaled to each one's own lattice. The face is an ideal one, in a small cell with no other defect, and energies are electronic unless they say otherwise. The slab is Al40Ru32, 11.8 Å thick with its lowest 24 atoms held, in a cell of 0.72 nm² by 25.5 Å. Its k-mesh is 3×3 for structures and 4×4 shifted for energies, which are extrapolated from a Gaussian smearing of 0.2 eV, and have a dipole correction. The slab's runs have no spin, and each state was tested for a magnet from one start in rev-vdW-DF2. Against rev-vdW-DF2's, lengths are +1.0% in RPBE, +0.6% in BEEF-vdW, -0.4% in r²SCAN+rVV10. The guest is counted from BH3 less 3/2 H2, in the gas, and the atom that it replaces from solid Al, which needn't be in equilibrium with this compound.", "search": "One Al atom was replaced in each of 3 of its planes. At each site, PET-MAD relaxed 32 starts up to 1.5 Å off the site, and DFT the lowest one or two that stayed within 2.4 Å of it and left the other atoms on theirs. Any structure in which whole planes of the film had slid was set aside, even if lower, since these values are for the unfaulted film. The guest may be lower between the atoms, on top of the face, or where a neighbour has filled the site, none of which is sought here, and nor is any barrier.", "known_errors": ["Our check against measurements, mostly quoted ones, had only lone atoms in pure metals, with no halogen and only two on a lattice site. It added the interstitials' zero-point energies. For the deepest H's energy against the enthalpy of solution in the bulk, in 14 cases (H), rev-vdW-DF2 was off by a mean 0.11 eV (24% of their mean size), and by 21% in the changes between them, which met our mark. The first figure is 42% in RPBE, 52% in BEEF-vdW and 23% in r²SCAN+rVV10. For the face's state against the deepest, beside the enthalpy of segregation, in 15 cases (C, S, Si and H), rev-vdW-DF2 was off by a mean 0.29 eV (23% of their mean size), and by 56% in the changes between them, which missed our mark. The first figure is 25% in RPBE, 25% in BEEF-vdW and 30% in r²SCAN+rVV10. Those on a lattice site were off by 0.70 eV (50%) and 0.75 eV (79%), against measurements that we had marked beforehand as weak.", "In random samples, the differences between a case's states and tops moved by a mean 0.01 eV (1% of their mean size) and at most 0.10 eV, in 174 cases, with two more k-points each way in rev-vdW-DF2. Lone atoms' formation energies then moved by a mean 0.01 eV (1% of their mean size) and at most 0.14 eV, in 171 cases. The Bader charges' grid wasn't tested.", "Our DFT code, a second code with its own datasets, differed on the energies between states and tops by a mean 0.02 eV (1% of their mean size) and at most 0.14 eV, in 122 cases, and in r²SCAN+rVV10 by a mean 0.02 eV (1% of their mean size) and at most 0.15 eV, in 122 cases. It didn't repeat the formation energies.", "On lattice sites, a larger slab moved those differences in rev-vdW-DF2 by a mean 0.11 eV (13% of their mean size) and at most 0.53 eV, in 18 cases, and the formation energies by a mean 0.09 eV (5% of their mean size) and at most 0.59 eV, in 20 cases.", "Between the atoms, a larger slab moved those differences in rev-vdW-DF2 by a mean 0.08 eV (4% of their mean size) and at most 0.37 eV, in 9 cases, and the formation energies by a mean 0.05 eV (4% of their mean size) and at most 0.20 eV, in 9 cases.", "With three times the starts, on the same potential, 1 of 119 states and 1 of 15 tops were new or over 0.05 eV lower."], "sites": [{"site_under_the_outermost_atoms_Å": 0.0, "the_guest_lies": "in the site", "formation_energy_eV": {"rev-vdW-DF2": -0.55, "RPBE": -0.35, "BEEF-vdW": -0.36, "r²SCAN+rVV10": -0.46, "range": "0.20 eV, 47% of their mean size", "signs": "agree"}, "energy_over_that_at_5.8_Å_eV": {"rev-vdW-DF2": -1.55, "RPBE": -1.63, "BEEF-vdW": -1.65, "r²SCAN+rVV10": -1.73, "range": "0.18 eV, 11% of their mean size", "signs": "agree"}, "in_rev-vdW-DF2": {"move_off_the_site_Å": 0.7, "height_over_the_clean_face's_outermost_atoms_Å": -0.7, "nearest_neighbours_Å": {"Ru": [2.11, 2.11, 2.11, 2.11], "Al": [2.24]}, "bader_charge_e": -0.23, "largest_move_of_a_film_atom_Å": 0.12, "it_and_its_neighbours_Å": "B 0.00 0.00 -0.70; Ru 2.05 0.00 -1.21; Ru 0.00 -2.05 -1.21; Ru 0.00 2.05 -1.21; Ru -2.05 0.00 -1.22; Al 0.00 0.00 -2.94"}}, {"site_under_the_outermost_atoms_Å": 2.8, "the_guest_lies": "in the site", "formation_energy_eV": {"rev-vdW-DF2": 1.24, "RPBE": 1.55, "BEEF-vdW": 1.52, "r²SCAN+rVV10": 1.5, "range": "0.31 eV, 21% of their mean size", "signs": "agree"}, "energy_over_that_at_5.8_Å_eV": {"rev-vdW-DF2": 0.25, "RPBE": 0.27, "BEEF-vdW": 0.24, "r²SCAN+rVV10": 0.23, "range": "0.04 eV, 16% of their mean size", "signs": "agree"}, "in_rev-vdW-DF2": {"move_off_the_site_Å": 0.03, "height_over_the_clean_face's_outermost_atoms_Å": -2.78, "nearest_neighbours_Å": {"Ru": [2.48, 2.48, 2.48, 2.48, 2.48, 2.48, 2.48, 2.48], "Al": [2.75]}, "bader_charge_e": -0.16, "largest_move_of_a_film_atom_Å": 0.15, "it_and_its_neighbours_Å": "B 0.00 0.00 -2.78; Ru 0.00 2.05 -1.39; Ru -2.05 0.00 -1.39; Ru 2.05 0.00 -1.39; Ru 0.00 -2.05 -1.39; Ru 2.01 0.00 -4.24; Ru 0.00 -2.01 -4.24; Ru 0.00 2.01 -4.25; Ru -2.01 0.00 -4.25; Al 0.00 0.00 -0.04"}}, {"site_under_the_outermost_atoms_Å": 5.8, "the_guest_lies": "in the site", "formation_energy_eV": {"rev-vdW-DF2": 0.99, "RPBE": 1.28, "BEEF-vdW": 1.29, "r²SCAN+rVV10": 1.27, "range": "0.30 eV, 25% of their mean size", "signs": "agree"}, "in_rev-vdW-DF2": {"move_off_the_site_Å": 0.04, "height_over_the_clean_face's_outermost_atoms_Å": -5.83, "nearest_neighbours_Å": {"Ru": [2.43, 2.43, 2.44, 2.44, 2.45, 2.45, 2.45, 2.45], "Al": [2.94]}, "bader_charge_e": -0.13, "largest_move_of_a_film_atom_Å": 0.17, "it_and_its_neighbours_Å": "B 0.00 0.00 -5.83; Ru -2.01 -0.01 -7.21; Ru 0.01 2.01 -7.21; Ru 2.02 -0.01 -7.21; Ru 0.01 -2.02 -7.21; Ru 0.01 2.00 -4.43; Ru -2.00 -0.01 -4.43; Ru 2.01 -0.01 -4.43; Ru 0.01 -2.01 -4.43; Al 0.01 -0.01 -8.78"}}], "doubts": ["Some of these results are doubtful; see the notes after them."], "notes_on_the_results": {"doubts": ["The state at 0.0 Å may be a magnet, as its test with spin gave no usable energy."]}, "run_times": ["rev-vdW-DF2 single points on a crystal at several volumes in VASP, 2 runs (1 to 2 atoms): 364 to 379 s each on 16 vCPUs (AMD EPYC).", "RPBE single points on a crystal at several volumes in VASP, 2 runs (1 to 2 atoms): 19 to 29 s each on 16 vCPUs (AMD EPYC).", "BEEF-vdW single points on a crystal at several volumes in VASP, 2 runs (1 to 2 atoms): 347 to 378 s each on 16 vCPUs (AMD EPYC).", "r²SCAN+rVV10 single points on a crystal at several volumes in VASP, 2 runs (1 to 2 atoms): 96 to 100 s each on 16 vCPUs (AMD EPYC).", "a search with the learned potential PET-MAD, 4 runs (72 atoms): 35 to 100 s each on 16 vCPUs (AMD EPYC, Intel Xeon).", "rev-vdW-DF2 relaxation of a slab in VASP, with the learned potential PET-MAD choosing the steps, 5 runs (72 atoms): 925 to 2,281 s each on 16 vCPUs (AMD EPYC, Intel Xeon).", "rev-vdW-DF2 single point on a slab in VASP, with Bader's charges by critic2, 4 runs (72 atoms): 546 to 748 s each on 16 vCPUs (AMD EPYC, Intel Xeon).", "RPBE, BEEF-vdW and r²SCAN+rVV10 single points on a slab in VASP, 4 runs (72 atoms): 2,184 to 4,361 s each on 16 vCPUs (AMD EPYC, Intel Xeon).", "rev-vdW-DF2 test for spin in VASP, 4 runs (72 atoms): 1,334 to 8,166 s each on 16 vCPUs (AMD EPYC, Intel Xeon).", "rev-vdW-DF2 relaxation of a molecule, and its single points in four functionals, in VASP, 2 runs (2 to 4 atoms): 132 to 462 s each on 16 vCPUs (AMD EPYC)."]}